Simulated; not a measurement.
{"formula": "YBi3V4O16", "space_group": "C222", "property": "Seebeck coefficient against doping and temperature", "of": {"carriers": "holes"}, "method": {"name": "Boltzmann equation at a constant relaxation time, on HSE06's bands with spin–orbit coupling, as our own script fitted them to its levels and r²SCAN's", "program": "The DFT code and BoltzTraP2 26.3.1", "known_error": "In our only tests with gaps over 1 eV in r²SCAN, on three oxides and TiCoSb, whose gaps reach 2.2 eV, it fell short of all 14 measured coefficients, typically by a third. Our checks add no k-points between the lines that a note describes, so a value can occasionally be off by several times what they show, above all where many bands cross near an edge, as in a supercell."}, "notes": ["Each mass is that of one parabolic band with as many holes and the same conductivity or Seebeck coefficient.", "While one sign of carrier conducts, the coefficient depends on how the relaxation time changes with energy, and not on its length. The second set of values has scattering in proportion to the density of states, which in doped crystals missed measurements by more, nearly always falling short, and sometimes had the wrong sign.", "The highest power factor is sought among the dopings of 10¹⁷ to 10²¹ per cm³ that give the coefficient the carriers' own sign, and leave the Fermi level within 0.5 eV of the gap.", "Doping only moves the Fermi level in the static crystal's bands, which is crude at 10²¹ per cm³. Phonon drag and polarons are left out, and whether the crystal can be so doped or so heated isn't calculated.", "The remaining notes are on the crystal's structure and ground state.", "With spin–orbit coupling a gap in r²SCAN is usually too narrow, so it needn't be nearer the real one than the gap without."], "caution": "Some of these results are doubtful; see the notes after them.", "structure": {"cell": {"a": 6.401, "b": 10.256, "c": 10.285}, "sites": [["Y", "2a", 0, 0, 0], ["Bi", "2c", 0.5, 0, 0.5], ["Bi", "4k", 0.25, 0.25, 0.2472], ["V", "2b", 0, 0.5, 0], ["V", "2d", 0, 0, 0.5], ["V", "4k", 0.25, 0.25, 0.7556], ["O", "8l", 0.0811, 0.1574, 0.8463], ["O", "8l", 0.0814, 0.3408, 0.6635], ["O", "8l", 0.17, 0.0911, 0.4093], ["O", "8l", 0.174, 0.4106, 0.0893]], "relaxed_in": "r²SCAN", "starting_structure": "a guess, made by putting other elements into another crystal's structure, and relaxing or resizing it with learned potentials"}, "values": {"net_doping_per_cm3": [1e+18, 1e+19, 1e+20, 1e+21], "seebeck_coefficient_microvolt_per_K": {"300 K": [639, 441, 248, 71], "600 K": [705, 507, 309, 113], "900 K": [736, 538, 339, 141]}, "seebeck_coefficient_with_scattering_by_density_of_states_microvolt_per_K": {"300 K": [590, 393, 208, 89], "600 K": [695, 497, 302, 120], "900 K": [730, 532, 334, 135]}, "seebeck_coefficient_by_axis_microvolt_per_K": {"a": {"300 K": [644, 446, 252, 74], "600 K": [709, 510, 312, 115], "900 K": [738, 540, 341, 141]}, "b": {"300 K": [638, 440, 247, 70], "600 K": [701, 503, 305, 106], "900 K": [729, 531, 332, 131]}, "c": {"300 K": [590, 392, 194, -10], "600 K": [654, 456, 258, 94], "900 K": [718, 519, 324, 162]}}, "conductivity_over_relaxation_time_1e18_per_ohm_m_s": {"300 K": [0.018, 0.18, 1.8, 14], "600 K": [0.015, 0.15, 1.5, 13], "900 K": [0.014, 0.14, 1.4, 12]}, "conductivity_over_relaxation_time_by_axis_1e18_per_ohm_m_s": {"a": {"300 K": [0.043, 0.43, 4.2, 36], "600 K": [0.037, 0.37, 3.7, 33], "900 K": [0.034, 0.34, 3.3, 31]}, "b": {"300 K": [0.0079, 0.079, 0.77, 6.3], "600 K": [0.0066, 0.065, 0.64, 5.6], "900 K": [0.0057, 0.057, 0.56, 4.9]}, "c": {"300 K": [0.0041, 0.041, 0.37, 1.3], "600 K": [0.0022, 0.022, 0.21, 1.2], "900 K": [0.0017, 0.017, 0.16, 1.3]}}, "fermi_level_below_the_valence_band_top_eV": {"300 K": [-0.13, -0.07, 0.0, 0.1], "600 K": [-0.31, -0.19, -0.07, 0.09], "900 K": [-0.51, -0.33, -0.15, 0.07]}, "conductivity_mass_in_electron_masses": {"300 K": [1.5, 1.5, 1.6, 1.9], "600 K": [1.8, 1.8, 1.9, 2.1], "900 K": [2.1, 2.1, 2.1, 2.3]}, "seebeck_mass_in_electron_masses": {"300 K": [3.1, 3.1, 3.1, 2.4], "600 K": [2.6, 2.6, 2.5, 2.1], "900 K": [2.2, 2.2, 2.2, 1.9]}, "highest_power_factor_over_relaxation_time_1e10_W_per_m_K2_s": {"300 K": 13, "600 K": 21, "900 K": 26}, "doping_at_that_power_factor_per_cm3": {"300 K": 3e+20, "600 K": 4e+20, "900 K": 6e+20}, "seebeck_coefficient_at_that_power_factor_microvolt_per_K": {"300 K": 166, "600 K": 181, "900 K": 184}, "gap_of_these_bands_eV": 3.69}, "ground_state": {"method": "r²SCAN", "program": "dft", "energy_above_hull_meV_per_atom": 3, "magnetic_order": "none"}, "notes_on_the_results": {"notes": ["The bands are r²SCAN's, corrected by a fit to HSE06's own levels at 37 k-points. Near the edges the fit misses a point that is left out of it by about 4 meV, on average.", "The bands have a gap of 3.69 eV.", "Within 0.3 eV of their top, the valence bands have maxima at a point near k = (0.61, 0, 0.5) (2 valleys) and at a point near k = (0.53, 0, 0) (2 valleys, 0.18 eV lower). Here k is in the reciprocal axes of the conventional cell. Valleys with a barrier of under 15 meV between them count as one. Where two bands cross, the interpolation can make the crossing look like a valley.", "The sums count the calculated bands' states within 1.2 eV of the band edges, with BoltzTraP2's limit on the Fermi function's argument (fd._FD_XMAX) set to 60. For the second set, our script finds the mean squared velocity at each energy in bins of 0.005 meV, on up to eight randomly shifted k-meshes.", "BoltzTraP2 interpolated the bands from 210 k-points that symmetry leaves distinct, and misses further points near the edges by about 1 meV. The crystal's lattice planes lie up to 10.3 Å apart, so each k-point near a band edge was put on a line of 12 across the zone, at right angles to those planes. As a check, the sums were repeated with lines of half as many, and with a Fourier series that is smoother from one line to the next, each time with other random shifts. That changes the given tables of Seebeck coefficients and conductivities by 3% or less, with a coefficient's size taken as at least 86 μV/K and at most 500.", "The values without an axis are for grains of all orientations side by side. It can conduct under 5% as well along c as it does at best, so the coefficient there is of little use.", "The remaining notes are on the crystal's structure and ground state.", "Without spin–orbit coupling, a wide gap in r²SCAN of an oxide of Bi is typically within about 10% of the measured edge of absorption."]}, "run_times": {"this_property": ["r²SCAN+SOC single point with band energies, 5 runs (24 atoms, 32 k-points): from 27 s (bands at 7 k-points) to 85 s (bands at 40 k-points) on 16 vCPUs (Intel Xeon), summing to 4.7 min.", "Gaussian-process model of a hybrid's correction to the bands, 3 runs: 1 to 2 s each on 4 vCPUs (AMD EPYC), summing to 4 s.", "HSE06+SOC single point with band energies, 5 runs (24 atoms, 16 k-points, bands at 6 k-points, light settings): 1.9 to 3.4 min each on 32 vCPUs (Intel Xeon), summing to 13 min.", "r²SCAN+SOC single point with band energies, 2 runs (24 atoms, 32 k-points, bands at 66 k-points): 1.9 to 3.6 min each on 16 vCPUs (Intel Xeon).", "BoltzTraP2, band interpolation and Boltzmann transport, 3 runs (24 atoms, 36 bands): from 63 s (210 irreducible k-points) to 65 s (108 irreducible k-points) on 4 vCPUs (AMD EPYC), summing to 3.2 min.", "BoltzTraP2, band interpolation and search for valleys (24 atoms, 36 bands, 84 irreducible k-points): 4 s on 4 vCPUs (AMD EPYC).", "Together these used 10 vCPU-hours."]}}